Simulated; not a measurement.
{"material": "MoN on 3C-SiC(001)", "family": "contacts to silicon carbide", "design": {"semiconductor": "3C-SiC", "face": "(001)", "contact": "MoN"}, "name": "MoN on 3C-SiC(001)", "semiconductor": "3C-SiC", "semiconductor_face": "(001)", "contact": "MoN", "contact_structure": "rock salt", "contact_space_group": "Fm-3m", "spin": "none, so any magnetic order is left out", "terminating_element": null, "segregated_element": null, "method": "Periodic cells of alternating semiconductor and contact, each with two interfaces and its own orientation of the contact, which takes the strain. The learned potential PET-MAD chose each cell's endings and arrangement. Our DFT code then relaxed all but the semiconductor's middle in r²SCAN (PAW, 480 eV). A barrier joins r²SCAN's Fermi level to the bulk's HSE06 band edges through the electrostatic potential in that middle, with spin–orbit coupling in the valence edge. It and the interface energy are means of the cell's two interfaces. The interface energy is against the bulk semiconductor and a bulk supercell of the strained contact that is free to distort, at the chemical potentials given, which are in the middle of any range that is left free, and against the pure element for any added atoms. That supercell has the area in which the cell was searched, and is at least 8 Å thick. The interface energy with no reservoir has each cell at the potentials that favour it least, of those that the two crystals allow. A relaxation has settled once its forces are under 0.12 eV/Å and the next step promises under 0.03 eV, or once they are under 0.35 eV/Å and two steps have gained under 0.03 eV.", "check_against_measurements": {"summary": "This method failed its comparison with measurements on such contacts. Against 8 published barriers of cleanly laid or reacted contacts on bare 6H-SiC, it was 0.39 eV off (root mean square), and 0.18 eV too high on average. Seven more, on oxygen-covered 3C-SiC, were 0.71 eV too low. Over all 15, the difference between two contacts was 0.51 eV off, which is worse than the 0.41 eV of predicting none, and had the right sign in only 12 of 23 pairs that differ by 0.2 eV or more. Most compounds, and interface energies, are unchecked. The calculated gaps are 0.11 to 0.14 eV under the measured ones in Hara's thesis (Kyoto University). So these values are this method's, and aren't known to be a real contact's.", "properties": {}}, "notes": ["every interface is clean and at 0 K; the search lets the outer 3 to 4 Å of each crystal mix, which for a reactive metal can take up most or all of the contact, as that may be only 11 Å thick", "the search is short and can miss the lowest arrangement, and the barriers have no image lowering or band bending", "the k-mesh is shifted to leave out the zone's centre, so states at a band's very edge aren't sampled; a negative barrier means that the Fermi level lies in the band, and its size is rough", "VASP supplied the band edges' small steps from the k-mesh to the true extrema, and the spin–orbit shift"], "caution": "Some of these results are doubtful; see the notes after them.", "electron_barrier_eV": -0.03, "hole_barrier_eV": 2.25, "hse06_band_gap_eV": 2.22, "interface_energy_J_per_m2": -0.87, "interface_energy_with_no_reservoir_J_per_m2": -0.42, "values_are": "means over the cells", "cells_without_a_result": 0, "barrier_standard_error_eV": 0.27, "barrier_standard_error_is": "from the 0.27 eV by which such a contact's cells usually scatter", "chemical_potentials_against_the_elements_eV": {"Si": -0.36, "C": -0.36, "Mo": -0.08, "N": -0.08}, "cells": [{"contact_face": "(100)", "contact_strains_percent": [0.7, 0.7], "area_angstrom2": 37.9, "formula": "C35Mo21N29Si39", "electron_barrier_eV": -0.03, "hole_barrier_eV": 2.25, "interface_energy_J_per_m2": -0.87, "k_mesh": [4, 4, 1], "largest_force_eV_per_angstrom": 0.445, "relaxation_settled": false, "thickest_mixed_layer_angstrom": 1.2, "contact_atoms": 50, "contact_atoms_over_3.6_angstrom_from_the_semiconductors": 24, "structure_from_the_learned_potential": {"lattice_angstrom": [[6.157, 0.0, 0.0], [0.0, 6.157, 0.0], [0.018, 2.868, 33.951]], "species": ["N", "N", "N", "N", "Mo", "Mo", "Mo", "Mo", "N", "N", "N", "N", "Si", "Mo", "Si", "Si", "C", "C", "C", "C", "Si", "Si", "Si", "Si", "C", "C", "C", "C", "Si", "Si", "Si", "Si", "C", "C", "C", "C", "Si", "Si", "Si", "Si", "C", "C", "C", "C", "Si", "Si", "Si", "Si", "C", "C", "C", "C", "Si", "Si", "Si", "Si", "C", "C", "C", "C", "Si", "Si", "Si", "Si", "C", "C", "C", "C", "Si", "Si", "Si", "Si", "C", "C", "C", "C", "Si", "Si", "Si", "Si", "N", "C", "C", "C", "Si", "Si", "Si", "Si", "N", "N", "N", "N", "Mo", "Mo", "Mo", "Mo", "N", "N", "N", "N", "Mo", "Mo", "Mo", "Mo", "N", "N", "N", "N", "Mo", "Mo", "Mo", "Mo", "N", "N", "N", "N", "Mo", "Mo", "Mo", "Mo", "N", "N", "N", "N"], "cartesian_positions_angstrom": [[1.617, 6.08, -13.364], [1.634, 3.203, -13.385], [4.694, 3.014, -13.343], [4.704, 0.122, -13.359], [5.975, 4.658, -13.406], [3.184, 4.645, -13.398], [2.868, 1.572, -13.341], [0.113, 1.566, -13.336], [0.09, 4.625, -11.33], [2.993, 4.626, -11.328], [3.062, 1.544, -11.287], [0.01, 1.546, -11.282], [4.614, 1.545, -10.461], [4.622, 4.622, -10.428], [1.535, 1.542, -10.398], [1.539, 4.622, -10.345], [1.537, 0.01, -9.278], [1.539, 3.076, -9.278], [4.615, 3.026, -9.254], [4.615, 0.062, -9.254], [3.057, 3.079, -8.167], [3.056, 0.008, -8.168], [0.019, 0.008, -8.166], [0.02, 3.077, -8.167], [3.077, 4.622, -7.09], [-0.001, 4.621, -7.09], [3.073, 1.542, -7.081], [0.004, 1.542, -7.08], [4.617, 4.62, -5.989], [4.618, 1.542, -5.987], [1.538, 4.62, -5.985], [1.539, 1.542, -5.979], [1.539, 0.0, -4.903], [1.539, 3.082, -4.903], [4.618, 0.001, -4.907], [4.618, 3.081, -4.906], [3.079, 3.079, -3.81], [3.079, 0.0, -3.81], [6.157, 3.079, -3.81], [6.157, 0.0, -3.81], [3.079, 4.618, -2.721], [3.079, 1.539, -2.721], [6.157, 4.618, -2.721], [6.157, 1.539, -2.721], [4.618, 1.539, -1.633], [4.618, 4.618, -1.633], [1.539, 1.539, -1.633], [1.539, 4.618, -1.633], [4.618, 3.079, -0.544], [4.618, 0.0, -0.544], [1.539, 3.079, -0.544], [1.539, 0.0, -0.544], [0.0, 0.0, 0.544], [0.0, 3.079, 0.544], [3.079, 0.0, 0.544], [3.079, 3.079, 0.544], [0.0, 1.539, 1.633], [0.0, 4.618, 1.633], [3.079, 1.539, 1.633], [3.079, 4.618, 1.633], [1.539, 4.618, 2.721], [1.539, 1.539, 2.721], [4.618, 4.618, 2.721], [4.618, 1.539, 2.721], [1.539, 0.0, 3.81], [1.539, 3.079, 3.81], [4.618, 0.0, 3.81], [4.618, 3.079, 3.81], [3.083, 3.076, 4.895], [3.079, -0.002, 4.887], [6.153, 3.077, 4.894], [6.157, -0.002, 4.887], [3.083, 1.527, 5.994], [3.083, 4.625, 5.994], [6.15, 4.626, 5.995], [6.153, 1.527, 5.993], [4.618, 1.546, 7.058], [4.616, 4.601, 7.061], [1.539, 4.609, 7.075], [1.54, 1.542, 7.079], [4.619, -0.001, 8.136], [1.541, 6.15, 8.147], [4.618, 3.07, 8.155], [1.54, 3.079, 8.159], [0.004, 3.076, 9.251], [3.078, 3.071, 9.255], [3.062, -0.003, 9.27], [0.023, 6.148, 9.27], [3.132, 4.626, 10.093], [6.15, 1.522, 10.096], [6.099, 4.626, 10.099], [3.087, 1.522, 10.1], [0.136, 1.537, 12.135], [3.209, 4.624, 12.142], [5.985, 4.608, 12.159], [2.919, 1.516, 12.162], [1.635, 3.161, 12.132], [1.622, 6.065, 12.143], [4.712, 2.991, 12.163], [4.712, 0.09, 12.158], [5.229, 6.231, 14.184], [5.074, 2.983, 14.25], [1.997, 6.058, 14.222], [2.153, 3.154, 14.16], [3.498, 1.459, 14.265], [3.705, 4.693, 14.298], [0.632, 1.617, 14.289], [0.426, 4.534, 14.26], [3.2, 4.693, 16.333], [3.223, 1.309, 16.436], [0.144, 4.388, 16.418], [0.119, 1.615, 16.301], [1.544, 6.098, 16.36], [1.821, 2.985, 16.358], [4.902, 6.068, 16.374], [4.621, 3.017, 16.377], [2.12, 2.809, 18.552], [2.029, 6.109, 18.48], [5.11, 3.041, 18.511], [5.2, 5.872, 18.576], [0.661, 4.417, 18.447], [0.41, 1.423, 18.488], [3.493, 4.505, 18.511], [3.748, 1.341, 18.453]]}, "structure_relaxed_in_r2scan": {"lattice_angstrom": [[6.157, 0.0, 0.0], [0.0, 6.157, 0.0], [0.442, 2.889, 34.131]], "species": ["N", "N", "N", "N", "Mo", "Mo", "Mo", "Mo", "N", "N", "N", "N", "Si", "Mo", "Si", "Si", "C", "C", "C", "C", "Si", "Si", "Si", "Si", "C", "C", "C", "C", "Si", "Si", "Si", "Si", "C", "C", "C", "C", "Si", "Si", "Si", "Si", "C", "C", "C", "C", "Si", "Si", "Si", "Si", "C", "C", "C", "C", "Si", "Si", "Si", "Si", "C", "C", "C", "C", "Si", "Si", "Si", "Si", "C", "C", "C", "C", "Si", "Si", "Si", "Si", "C", "C", "C", "C", "Si", "Si", "Si", "Si", "N", "C", "C", "C", "Si", "Si", "Si", "Si", "N", "N", "N", "N", "Mo", "Mo", "Mo", "Mo", "N", "N", "N", "N", "Mo", "Mo", "Mo", "Mo", "N", "N", "N", "N", "Mo", "Mo", "Mo", "Mo", "N", "N", "N", "N", "Mo", "Mo", "Mo", "Mo", "N", "N", "N", "N"], "cartesian_positions_angstrom": [[1.722, 5.993, -13.514], [1.741, 3.198, -13.487], [4.816, 2.963, -13.479], [4.775, 0.138, -13.434], [5.902, 4.64, -13.273], [3.344, 4.615, -13.262], [2.74, 1.521, -13.268], [0.226, 1.538, -13.297], [0.179, 4.622, -11.402], [2.936, 4.625, -11.367], [3.061, 1.539, -11.286], [0.012, 1.536, -11.271], [4.62, 1.531, -10.425], [4.622, 4.607, -10.564], [1.533, 1.536, -10.38], [1.54, 4.626, -10.332], [1.535, 0.001, -9.263], [1.535, 3.08, -9.279], [4.62, 3.03, -9.269], [4.62, 0.04, -9.267], [3.07, 3.067, -8.186], [3.075, 0.009, -8.179], [0.001, 0.008, -8.173], [0.005, 3.067, -8.181], [3.077, 4.613, -7.104], [-0.002, 4.612, -7.095], [3.075, 1.541, -7.074], [0.002, 1.541, -7.067], [4.614, 4.62, -6.004], [4.614, 1.537, -5.986], [1.541, 4.618, -6.003], [1.541, 1.537, -5.981], [1.539, -0.008, -4.899], [1.539, 3.084, -4.902], [4.618, -0.007, -4.9], [4.618, 3.085, -4.905], [3.079, 3.079, -3.81], [3.079, 0.0, -3.81], [6.157, 3.079, -3.81], [6.157, 0.0, -3.81], [3.079, 4.618, -2.721], [3.079, 1.539, -2.721], [6.157, 4.618, -2.721], [6.157, 1.539, -2.721], [4.618, 1.539, -1.633], [4.618, 4.618, -1.633], [1.539, 1.539, -1.633], [1.539, 4.618, -1.633], [4.618, 3.079, -0.544], [4.618, 0.0, -0.544], [1.539, 3.079, -0.544], [1.539, 0.0, -0.544], [0.0, 0.0, 0.544], [0.0, 3.079, 0.544], [3.079, 0.0, 0.544], [3.079, 3.079, 0.544], [0.0, 1.539, 1.633], [0.0, 4.618, 1.633], [3.079, 1.539, 1.633], [3.079, 4.618, 1.633], [1.539, 4.618, 2.721], [1.539, 1.539, 2.721], [4.618, 4.618, 2.721], [4.618, 1.539, 2.721], [1.539, 0.0, 3.81], [1.539, 3.079, 3.81], [4.618, 0.0, 3.81], [4.618, 3.079, 3.81], [3.084, 3.078, 4.907], [3.08, 0.0, 4.899], [6.152, 3.077, 4.906], [6.157, 0.002, 4.9], [3.078, 1.529, 5.996], [3.086, 4.627, 5.996], [6.152, 4.627, 5.992], [6.16, 1.531, 5.998], [4.618, 1.547, 7.067], [4.62, 4.611, 7.076], [1.539, 4.613, 7.088], [1.542, 1.546, 7.102], [4.621, 0.007, 8.132], [1.538, 6.151, 8.15], [4.618, 3.073, 8.142], [1.546, 3.088, 8.164], [-0.002, 3.085, 9.254], [3.09, 3.085, 9.275], [3.055, 0.008, 9.281], [0.037, 6.162, 9.306], [3.13, 4.646, 10.094], [6.146, 1.545, 10.1], [6.13, 4.625, 10.102], [3.11, 1.528, 10.101], [0.069, 1.634, 12.172], [3.173, 4.728, 12.17], [6.097, 4.556, 12.183], [3.024, 1.465, 12.184], [1.636, 3.128, 12.175], [1.536, 6.124, 12.09], [4.607, 3.054, 12.096], [4.721, 0.055, 12.195], [5.389, 6.168, 14.106], [5.08, 3.085, 14.071], [2.009, 6.155, 14.064], [2.303, 3.096, 14.09], [3.556, 1.446, 14.368], [3.548, 4.766, 14.433], [0.457, 1.691, 14.439], [0.491, 4.516, 14.374], [3.537, 4.854, 16.613], [3.443, 1.38, 16.576], [0.37, 4.455, 16.577], [0.462, 1.784, 16.604], [1.842, 6.168, 16.384], [2.098, 3.11, 16.335], [5.174, 6.166, 16.344], [4.931, 3.09, 16.396], [2.185, 2.642, 18.441], [2.291, 6.134, 18.488], [5.358, 3.055, 18.523], [5.268, 5.729, 18.46], [0.858, 4.521, 18.588], [0.533, 1.35, 18.704], [3.613, 4.425, 18.713], [3.941, 1.431, 18.578]]}}], "notes_on_the_results": {"notes": ["the relaxation of cell 1 stopped before it had settled, so those values aren't a fully relaxed interface's", "at this strain the contact's ideal crystal is unstable, and distorts in the cell as it does in the bulk; the interface energy is rough, since a thin film needn't distort just as that bulk does, and each 0.03 eV an atom between them is worth about 0.3 J/m², or 36% of the interface energy", "at electron barriers under 0.02 eV the Fermi level is inside r²SCAN's own conduction band, whose electrons may hold the barrier up", "a negative interface energy may mean that the two crystals gain by reacting, or may come from where a free chemical potential was put in its range. The barrier is that of the arrangements found, and another search could give a different one", "the search could add or remove atoms at the chemical potentials given, as if from a reservoir, and the interface energy includes what that gained; had the two crystals been their only source, with pure elements left over, the same cells would give −0.42 J/m², or less if those elements reacted in turn", "the learned potential has this contact's own cell up to 44% from r²SCAN's, so its choice of cells is less sure"]}, "run_times": ["structure search with the learned potential PET-MAD, 2 runs (124 to 164 atoms): 606 to 628 s each on 16 vCPUs (AMD EPYC).", "r²SCAN relaxation in our DFT code (124 atoms): 328 s on 16 vCPUs (Intel Xeon).", "r²SCAN single point in our DFT code (124 atoms): 174 s on 16 vCPUs (AMD EPYC).", "relaxation of the strained bulk contact with the learned potential PET-MAD (2 atoms): 14 s on 4 vCPUs (AMD EPYC).", "relaxations of a shaken bulk supercell with the learned potential PET-MAD (32 atoms): 29 s on 16 vCPUs (Intel Xeon).", "r²SCAN relaxation of a bulk supercell of the contact in our DFT code (32 atoms): 14 s on 16 vCPUs (AMD EPYC).", "r²SCAN single point of a bulk supercell of the contact in our DFT code, 2 runs (32 atoms): 18 to 25 s each on 16 vCPUs (AMD EPYC).", "r²SCAN single points of the bulk references in our DFT code (2 atoms): 6 s on 16 vCPUs (AMD EPYC)."]}